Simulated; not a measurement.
{"formula": "Ge3(PO4)F3", "space_group": "R3", "property": "effective masses", "method": {"name": "r²SCAN without spin–orbit coupling or phonons, as the bare bands' conductivity masses, averaged over each edge's carriers at 300 K", "program": "The DFT code and BoltzTraP2 26.3.1", "known_error": "In our tests against HSE06 with spin–orbit coupling, r²SCAN's mean masses were 8% off for the electrons of 12 semiconductors and 13% off for the holes of nine, which were mostly too light."}, "notes": ["A carrier's mass is the harmonic mean over directions.", "The distance to the next band is the least at one k-point, among the states within 0.1 eV of the edge.", "Coordinates of k are in the reciprocal axes of the conventional cell.", "The remaining notes are on the crystal's structure and ground state.", "The gap in r²SCAN is typically 20 to 30% too narrow, by our tests."], "caution": "The crystal's structure or ground state is in some doubt; see the notes after the results.", "values": {"electron_mass_mₑ": 1.1, "electron_masses_by_direction_mₑ": {"in the ab plane": 0.95, "along c": 1.8}, "electron_density_of_states_mass_mₑ": 2.8, "effective_density_of_conduction_states_at_300_K_per_cm3": 1.2e+20, "conduction_bottom_at": "zone-boundary point k = (0.5, 0.5, 0)", "distance_to_the_next_conduction_band_eV": 0.54, "hole_mass_mₑ": 2.8, "hole_masses_by_direction_mₑ": {"in the ab plane": 2.9, "along c": 2.8}, "hole_density_of_states_mass_mₑ": 4.9, "effective_density_of_valence_states_at_300_K_per_cm3": 2.7e+20, "valence_top_at": "near k = (0, 0, 0.09)", "distance_to_the_next_valence_band_eV": 0.0}, "structure": {"cell": {"a": 11.607, "c": 4.557}, "sites": [["Ge", "9b", 0.1005, 0.5391, 0], ["P", "3a", 0, 0, 0.8659], ["O", "3a", 0, 0, 0.529], ["O", "9b", 0.0938, 0.9507, 0.9725], ["F", "9b", 0.1299, 0.3965, 0.0701]], "relaxed_in": "r²SCAN", "starting_structure": "a calculated one from the Open Quantum Materials Database"}, "ground_state": {"method": "r²SCAN", "program": "dft", "energy_above_hull_meV_per_atom": 24, "magnetic_order": "none"}, "notes_on_the_results": {"notes": ["The remaining notes are on the crystal's structure and ground state.", "The crystal's relaxation moved far from the starting structure."]}, "run_times": {"this_property": ["r²SCAN single point with band energies, 3 runs (11 atoms, 54 k-points): from 7 s (bands at 1 k-point) to 14 s (bands at 62 k-points) on 4 vCPUs (AMD EPYC), summing to 29 s.", "r²SCAN single point with band energies, 4 runs (11 atoms, 54 k-points): from 9 s (bands at 269 k-points) to 12 s (bands at 320 k-points) on 16 vCPUs (AMD EPYC), summing to 44 s.", "BoltzTraP2, band interpolation and Boltzmann transport (11 atoms, 4 bands, 584 irreducible k-points): 22 s on 4 vCPUs (AMD EPYC).", "Together these used 15 vCPU-minutes."]}}